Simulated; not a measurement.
{"formula": "SrPt4B4", "space_group": "I4/m", "property": "relaxed structure and formation energy", "method": {"name": "r²SCAN", "program": "our DFT code", "known_error": "On alloys and other crystals with few anions or none in our tests, it missed measured formation enthalpies by 0.05 eV per atom and volumes by 1.5% on average. Its competing phases and elements may have used any of our builds. Put on one zero, their energies agreed within 0.13 meV per atom in nine of ten, but about one magnetic run in fifty ended in another state."}, "notes": ["A learned potential took the relaxation's first steps, and DFT finished it. No distortion of lower symmetry was looked for, except any that an order of spins or orbitals brings, so the crystal may be unstable against one.", "The values with spin–orbit coupling rest on a further run, with no atom moved. All the others leave it out. In our tests on six compounds, our DFT code and VASP differed by 0.01 eV per atom on average in the coupling's effect on the formation energy.", "The hull is built from a list of measured and predicted phases of these elements, in the same method. Most of those were relaxed by a learned potential and then loosely by DFT, which in a few left the potential's cell as it was.", "In our tests the cohesive energies of 22 transition metals missed by 0.4 eV per atom on average, and a compound carries its elements' errors in proportion.", "The states at the Fermi level are averaged over about 0.1 eV.", "The formation energy is relative to fcc Sr (ferromagnetic in r²SCAN, unlike the real metal; the moments lower that metal by about 8 meV per Sr atom), fcc Pt and α-rhombohedral B.", "Our list of phases has no other structure of this formula, so none was compared."], "values": {"formation_energy_eV_per_atom": -0.469, "energy_above_hull_meV_per_atom": 85, "cohesive_energy_eV_per_atom": 5.94, "band_gap_eV": 0.0, "states_at_fermi_level_per_eV_per_atom": 0.21, "unenhanced_sommerfeld_coefficient_mJ_per_K2_per_mol_of_atoms": 0.49, "density_g_per_cm3": 12.17, "volume_Å3_per_atom": 13.81, "magnetic_order": "none", "formation_energy_with_spin_orbit_eV_per_atom": -0.457, "band_gap_with_spin_orbit_eV": 0.0, "states_at_fermi_level_with_spin_orbit_per_eV_per_atom": 0.22, "dimensions_of_bonding": 3, "is_polar": false, "nearest_neighbours_Å": {"Pt–B": 2.08, "Sr–B": 3.24}, "neighbours": {"Sr": "12 B (8 at 3.24 and 4 at 3.34 Å), 8 Pt at 3.36 Å and 2 Sr at 3.51 Å", "Pt": "4 B (1 at 2.08, 2 at 2.15 and 1 at 2.21 Å), 5 Pt (4 at 2.84 and 1 at 3.16 Å) and 2 Sr at 3.36 Å", "B": "4 Pt (1 at 2.08, 2 at 2.15 and 1 at 2.21 Å), 2 B at 2.19 Å and 3 Sr (2 at 3.24 and 1 at 3.34 Å)"}, "lowest_mixture_of_other_formulas": [{"formula": "SrPt6B2", "space_group": "P6/mmm", "share_of_atoms": 0.571, "formation_energy_eV_per_atom": -0.614, "structure_is_by_analogy": true}, {"formula": "SrB6", "space_group": "Pm-3m", "share_of_atoms": 0.333, "formation_energy_eV_per_atom": -0.527, "structure_is_from": "the Materials Project"}, {"formula": "Pt2B", "space_group": "Pnnm", "share_of_atoms": 0.095, "formation_energy_eV_per_atom": -0.285, "structure_is_by_analogy": true}], "energy_above_that_mixture_meV_per_atom": 85}, "structure": {"cell": {"a": 8.419, "c": 3.508}, "sites": [["Sr", "2a", 0, 0, 0], ["Pt", "8h", 0.1694, 0.4197, 0], ["B", "8h", 0.2273, 0.6753, 0]], "relaxed_in": "r²SCAN", "before_relaxation": {"source": "a calculated one from the Alexandria database", "space_group": "I4/m", "cell": {"a": 8.453, "c": 3.55}, "sites": [["Sr", "2a", 0, 0, 0], ["Pt", "8h", 0.1694, 0.4186, 0], ["B", "8h", 0.2266, 0.6747, 0]]}}, "notes_on_the_results": {"notes": ["No lower state came from starting with parallel spins."]}, "run_times": {"relaxation_and_ground_state": ["The learned potential PET-MAD, first guess at the structure, which DFT may not use (9 atoms): 11 s on 4 vCPUs (AMD EPYC).", "Our DFT code, r²SCAN single point, 4 runs (9 atoms): from 7 s (81 k-points, spin-polarised) to 12 s (320 k-points, spin-polarised, light settings) on 4 vCPUs (AMD EPYC), summing to 38 s.", "Our DFT code, r²SCAN single point (9 atoms, 1,029 k-points): 8 s on 16 vCPUs (AMD EPYC).", "Our DFT code, r²SCAN relaxation (9 atoms, 375 k-points, 6 steps): 6 s on 16 vCPUs (AMD EPYC).", "Our DFT code, r²SCAN single point with band energies (9 atoms, 375 k-points, bands at 317 k-points): 7 s on 16 vCPUs (AMD EPYC).", "Our DFT code, r²SCAN single point with density of states (9 atoms, 192 k-points, 1,536-point k-mesh for the density of states): 9 s on 16 vCPUs (AMD EPYC).", "Our DFT code, r²SCAN+SOC single point with density of states (9 atoms, 192 k-points, 1,536-point k-mesh for the density of states): 19 s on 16 vCPUs (AMD EPYC).", "Together these used 16 vCPU-minutes."]}}